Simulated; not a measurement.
{"formula": "AgB4O6F", "space_group": "C2", "property": "Seebeck coefficient against doping and temperature", "of": {"carriers": "holes"}, "method": {"name": "Boltzmann equation at a constant relaxation time, on r²SCAN's bands with spin–orbit coupling", "program": "The DFT code and BoltzTraP2 26.3.1", "known_error": "In our only tests with gaps over 1 eV in r²SCAN, on three oxides and TiCoSb, whose gaps reach 2.2 eV, it fell short of all 14 measured coefficients, typically by a third."}, "notes": ["BoltzTraP2 interpolated the bands from 97 k-points that symmetry leaves distinct, and misses further points near the edges by about 1 meV.", "Each mass is that of one parabolic band with as many holes and the same conductivity or Seebeck coefficient.", "While one sign of carrier conducts, the coefficient depends on how the relaxation time changes with energy, and not on its length. The second set of values has scattering in proportion to the density of states, which in doped crystals missed measurements by more, nearly always falling short, and sometimes had the wrong sign.", "Doping only moves the Fermi level in the static crystal's bands, which is crude at 10²¹ per cm³. Phonon drag and polarons are left out, and whether the crystal can be so doped or so heated isn't calculated.", "The remaining notes are on the crystal's structure and ground state.", "r²SCAN puts Cu's and Ag's filled d levels too high, so such a compound's gap is typically 0.8 to 1.5 eV too narrow, and can close."], "caution": "Some of these results are doubtful; see the notes after them.", "structure": {"cell": {"a": 11.402, "b": 6.558, "c": 7.847, "beta": 109.31}, "sites": [["Ag", "4c", 0.1473, 0, 0.2229], ["B", "4c", 0.0604, 0.3124, 0.8246], ["B", "4c", 0.0968, 0.6654, 0.7868], ["B", "4c", 0.12, 0.5416, 0.2919], ["B", "4c", 0.1935, 0.0142, 0.8103], ["O", "4c", 0.0259, 0.7049, 0.2621], ["O", "4c", 0.0622, 0.3484, 0.2103], ["O", "4c", 0.0995, 0.1132, 0.8526], ["O", "4c", 0.1419, 0.468, 0.8283], ["O", "4c", 0.1873, 0.8058, 0.7982], ["O", "4c", 0.2127, 0.617, 0.2182], ["F", "4c", 0.1742, 0.5094, 0.4796]], "relaxed_in": "r²SCAN", "starting_structure": "a guess, made by putting other elements into another crystal's structure, and relaxing or resizing it with learned potentials"}, "values": {"net_doping_per_cm3": [1e+18, 1e+19, 1e+20, 1e+21], "seebeck_coefficient_microvolt_per_K": {"300 K": [816, 617, 419, 220], "600 K": [838, 640, 441, 239], "900 K": [843, 644, 445, 243]}, "seebeck_coefficient_with_scattering_by_density_of_states_microvolt_per_K": {"300 K": [806, 607, 410, 222], "600 K": [855, 656, 458, 258], "900 K": [858, 660, 461, 259]}, "seebeck_coefficient_by_axis_microvolt_per_K": {"best conducting": {"300 K": [822, 624, 425, 225], "600 K": [839, 641, 442, 240], "900 K": [842, 644, 445, 242]}, "second": {"300 K": [801, 603, 404, 207], "600 K": [834, 635, 437, 236], "900 K": [843, 644, 446, 244]}, "third": {"300 K": [815, 616, 419, 227], "600 K": [848, 650, 452, 251], "900 K": [858, 659, 460, 259]}}, "conductivity_over_relaxation_time_1e18_per_ohm_m_s": {"300 K": [0.0016, 0.016, 0.16, 1.5], "600 K": [0.0011, 0.011, 0.11, 1.1], "900 K": [0.00083, 0.0083, 0.083, 0.79]}, "conductivity_over_relaxation_time_by_axis_1e18_per_ohm_m_s": {"best conducting": {"300 K": [0.0034, 0.034, 0.34, 3.2], "600 K": [0.0024, 0.024, 0.24, 2.3], "900 K": [0.0018, 0.018, 0.18, 1.7]}, "second": {"300 K": [0.0014, 0.014, 0.14, 1.3], "600 K": [0.0009, 0.009, 0.089, 0.85], "900 K": [0.00066, 0.0066, 0.066, 0.63]}, "third": {"300 K": [5.6e-05, 0.00056, 0.0056, 0.052], "600 K": [4.1e-05, 0.00041, 0.0041, 0.039], "900 K": [3.2e-05, 0.00032, 0.0032, 0.031]}}, "fermi_level_below_the_valence_band_top_eV": {"300 K": [-0.19, -0.14, -0.08, -0.01], "600 K": [-0.43, -0.31, -0.19, -0.07], "900 K": [-0.68, -0.5, -0.32, -0.14]}, "conductivity_mass_in_electron_masses": {"300 K": [17, 17, 18, 18], "600 K": [25, 25, 26, 27], "900 K": [34, 34, 34, 36]}, "seebeck_mass_in_electron_masses": {"300 K": [12, 12, 12, 11], "600 K": [7.2, 7.2, 7.1, 6.7], "900 K": [5.0, 5.0, 4.9, 4.6]}, "highest_power_factor_over_relaxation_time_1e10_W_per_m_K2_s": {"300 K": 7.4, "600 K": 6.0, "900 K": 4.7}, "doping_at_that_power_factor_per_cm3": {"300 K": 1e+21, "600 K": 1e+21, "900 K": 1e+21}, "seebeck_coefficient_at_that_power_factor_microvolt_per_K": {"300 K": 220, "600 K": 239, "900 K": 243}, "gap_of_these_bands_eV": 3.9}, "ground_state": {"method": "r²SCAN", "program": "dft", "energy_above_hull_meV_per_atom": 1, "magnetic_order": "none"}, "notes_on_the_results": {"notes": ["The holes are so heavy that they may hop rather than move in bands, which the calculation assumes.", "The bands have a gap of 3.90 eV, against a gap of 4.01 eV without spin–orbit coupling.", "Within 0.3 eV of their top, the valence bands have maxima at Γ (one valley) and at the zone-boundary point k = (0, 0, 0.5) (one valley, 0.01 eV lower). Here k is in the reciprocal axes of the conventional cell. Valleys with a barrier of under 15 meV between them count as one.", "The values without an axis are for grains of all orientations side by side. In so low a symmetry the axes are the conductivity's principal ones, which are found anew at each doping and temperature. It can conduct under 5% as well along the third as it does at best, so the coefficient there is of little use.", "The highest power factor is sought among the dopings of 10¹⁷ to 10²¹ per cm³ that give the coefficient the carriers' own sign, and leave the Fermi level within 0.5 eV of the gap. At 300, 600 and 900 K it is still rising at one of those limits."]}, "run_times": {"this_property": ["r²SCAN+SOC single point with band energies, 3 runs (24 atoms, 30 k-points): from 19 s (bands at 5 k-points) to 45 s (bands at 76 k-points) on 16 vCPUs (AMD EPYC), summing to 98 s.", "BoltzTraP2, band interpolation and Boltzmann transport (24 atoms, 22 bands, 97 irreducible k-points): 8 s on 4 vCPUs (Intel Xeon).", "BoltzTraP2, band interpolation and search for valleys (24 atoms, 22 bands, 97 irreducible k-points): 2 s on 4 vCPUs (Intel Xeon).", "Together these used 27 vCPU-minutes."]}}